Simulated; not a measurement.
{"formula": "Ra2Al2O5", "space_group": "Ima2", "property": "relaxed structure and formation energy", "method": {"name": "r²SCAN", "program": "dft", "known_error": "On oxides and halides in our tests, it missed measured formation enthalpies by 0.07 eV per atom and volumes by 1% on average."}, "notes": ["The values with spin–orbit coupling rest on a further run, with no atom moved. All the others leave it out.", "The hull is built from a list of measured and predicted phases of these elements, in the same method. Most of those were relaxed by a learned potential and then loosely by DFT, which in a few left the potential's cell as it was.", "A label such as Al1 counts that element's sites, in the structure's order.", "The formation energy is relative to bcc Ra, fcc Al and O₂ molecules.", "Our list of phases has no other structure of this formula, so none was compared.", "Nearly all the compounds of Ra from which the hull is built are copies of like elements' compounds, so a missing competing phase is likelier than usual.", "Radium has no stable isotope, so this crystal is radioactive.", "The gap in r²SCAN is typically 20 to 30% too narrow, by our tests."], "caution": "Some of these results are doubtful; see the notes after them.", "values": {"formation_energy_eV_per_atom": -2.933, "energy_above_hull_meV_per_atom": 210, "cohesive_energy_eV_per_atom": 5.63, "band_gap_eV": 3.07, "gap_is_direct": false, "least_direct_gap_eV": 3.16, "density_g_per_cm3": 7.41, "volume_Å3_per_atom": 14.59, "magnetic_order": "none", "formation_energy_with_spin_orbit_eV_per_atom": -2.935, "band_gap_with_spin_orbit_eV": 3.04, "least_direct_gap_with_spin_orbit_eV": 3.07, "dimensions_of_bonding": 3, "is_polar": true, "nearest_neighbours_Å": {"Al–O": 1.78, "Ra–O": 2.73}, "neighbours": {"Ra": "9 O at 2.73 to 3.02 Å [1 more O at 3.34 Å]", "Al1": "6 O (2 at 1.86, 2 at 2.06 and 2 at 2.38 Å) [AlO₆ octahedron, uneven bonds, angles 84 to 100°]", "Al2": "4 O at 1.78 Å [AlO₄ tetrahedron, angles 103 to 132°]", "O1": "2 Al at 1.78 Å (179° apart) and 4 Ra at 2.90 Å", "O2": "2 Al at 1.86 and 2.38 Å (171° apart) and 4 Ra at 2.73 to 2.80 Å", "O3": "2 Al at 1.78 and 2.06 Å (150° apart) and 3 Ra (1 at 2.77, 1 at 2.90 and 1 at 3.02 Å)"}, "shortest_distances_of_other_pairs_Å": {"Ra–Al": 3.23, "Ra–Ra": 3.52, "Al–Al": 3.56}, "lowest_mixture_of_other_formulas": [{"formula": "RaAl2O4", "space_group": "P6_322", "share_of_atoms": 0.518, "formation_energy_eV_per_atom": -3.29, "structure_is_by_analogy": true}, {"formula": "Ra4Al2O7", "space_group": "Cmce", "share_of_atoms": 0.481, "formation_energy_eV_per_atom": -2.985, "structure_is_by_analogy": true}], "energy_above_that_mixture_meV_per_atom": 210}, "structure": {"cell": {"a": 14.656, "b": 6.085, "c": 5.891}, "sites": [["Ra", "8c", 0.12, 0.0145, 0], ["Al", "4a", 0, 0, 0.5246], ["Al", "4b", 0.25, 0.586, -0.0059], ["O", "4b", 0.25, 0.7467, 0.2459], ["O", "8c", 0.0066, 0.7349, 0.2269], ["O", "8c", 0.1392, 0.0329, 0.4898]], "relaxed_in": "r²SCAN", "before_relaxation": {"source": "a guess, made by putting other elements into a known structure and scaling its cell", "space_group": "Ima2", "cell": {"a": 15.801, "b": 5.897, "c": 5.709}, "sites": [["Ra", "8c", 0.1079, 0.023, 0], ["Al", "4a", 0, 0, 0.4937], ["Al", "4b", 0.25, 0.5733, 0.045], ["O", "4b", 0.25, 0.6385, 0.3837], ["O", "8c", 0.009, 0.744, 0.2347], ["O", "8c", 0.143, 0.0568, 0.4714]]}}, "notes_on_the_results": {"notes": ["DFT reaches this structure both by itself and after a learned potential has taken the relaxation's first steps. No distortion of lower symmetry was looked for, except any that an order of spins or orbitals brings, so the crystal may be unstable against one.", "The crystal's relaxation moved far from the starting structure.", "Through its 9 O, Ra shares faces with 3 Ra and 3 Al, edges with 3 Ra and 4 Al, and corners with 8 Ra and 1 Al. Through its 6 O, Al1 shares faces with 6 Ra, edges with 2 Ra, and corners with 6 Al (Al–O–Al 150 to 171°). Through its 4 O, Al2 shares edges with 6 Ra, and corners with 2 Ra and 4 Al (Al–O–Al 150 to 179°).", "No moments survive from a start with parallel spins.", "The band gap is indirect, from a point near k = (0, 0.42, 0.34) to Γ. The least direct gap lies at Γ. Here k is in the reciprocal axes of the conventional cell."]}, "run_times": {"relaxation_and_ground_state": ["The learned potential PET-MAD, first guess at the structure, which DFT may not use (18 atoms): 9 s on 4 vCPUs (Intel Xeon).", "r²SCAN single point, 4 runs (18 atoms): from 26 s (24 k-points) to 62 s (32 k-points, spin-polarised) on 4 vCPUs (Intel Xeon), summing to 3.3 min.", "r²SCAN relaxation, 3 runs (18 atoms): from 39 s (24 k-points, 2 steps) to 5.4 min (32 k-points, 13 steps) on 4 vCPUs (Intel Xeon), summing to 9.6 min.", "r²SCAN single point with band energies (18 atoms, 32 k-points, bands at 61 k-points): 21 s on 16 vCPUs (Intel Xeon).", "r²SCAN single point with band energies, 2 runs (18 atoms, 32 k-points): 49 s (bands at 15 k-points) and 50 s (bands at 24 k-points) on 4 vCPUs (Intel Xeon).", "r²SCAN+SOC single point with band energies (18 atoms, 24 k-points, bands at 11 k-points): 51 s on 16 vCPUs (Intel Xeon).", "Together these used 78 vCPU-minutes."]}}